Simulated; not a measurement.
{"material": "amorphous SiO₂/largely crystalline HfO₂ with an oxide layer of 75% Y and 25% Ga", "family": "dipole layers between amorphous silica and largely crystalline hafnia", "design": {"dopant": "Ga", "codopant": "Y", "share": 75}, "added_cations_1e14_per_cm2": {"Ga": 1.81, "Y": 5.44}, "method": "Learned potentials made this structure. NEP89 quenched the two films, and PET-MAD relaxed them, and then, with every mass set to 25 u, melted the middle of the stack at 5000 K, held it at 3200 K for 4.5 ps, cooled it to 1400 K in 9 ps and then to 100 K, and relaxed it. r²SCAN at 500 eV (PAW, Γ point, dipole correction) then relaxed it for up to 12 steps, towards 0.12 eV/Å. Atoms tagged 0 stayed where the potentials put them, and those tagged 2 moved as one body. The undoped stacks' and crystalline oxides' values were calculated beforehand in the DFT code, with the same PAW files. A threshold shift is the vacuum step of a blank, which is the same stack with a layer of HfO₂, less this stack's.", "check_against_measurements": "This method missed its check: for six elements, differences between mean shifts were 0.32 V off, where 0.25 was allowed and predicting no change gives 0.44. That supports a large change's direction, and not its size. The other quantities are unchecked. No measured shift was compared for Ga. Measured with Y alone, in other stacks: −0.14 V for 0.1 nm of its oxide, and −0.22 V for 0.7 nm (Zheng et al., IEEE Transactions on Electron Devices, 2022).", "limits": "There is no silicon channel, gate metal or fixed charge, and the layer was put at the interface by hand. The potentials have no explicit long-range electrostatics. PET-MAD's energies favour large dipoles more than r²SCAN's do, so it probably exaggerates differences between layers. The slab's free faces can set its gap. The melt's height is fixed by an assumed volume for each oxide, which the added thickness mostly repeats.", "note": "This is one small glass. Its step scatters from glass to glass by 0.6 to 1.2 V, depending on the layer, so only the mean of many is a prediction. A state's shares are as the DFT code divides it among the atoms, and another division would give other shares.", "zero_of_the_shifts": "The blank only adds HfO₂ to HfO₂, which should shift nothing, yet its vacuum step lies 0.26 ± 0.05 V from that of the stack with no layer, for an unknown cause. So the zero of these shifts is unsure by about that much, and those from the blank were mostly more negative than the measured ones. This layer's mean shift is negative from the blank and positive from the stack with no layer, so the calculation doesn't show which way it moves a threshold.", "threshold_shift_of_all_cells_V": {"mean": -0.229, "standard_error": 0.067, "cells": 128, "mean_from_the_stack_with_no_layer": 0.036}, "r2SCAN": {"vacuum_step_hafnia_less_silica_eV": -1.956, "slab_gap_eV": 3.691, "highest_filled_state_shares": {"O": 0.95, "Si": 0.03, "Hf": 0.0, "Y": 0.01, "Ga": 0.0}, "lowest_empty_state_shares": {"O": 0.47, "Si": 0.0, "Hf": 0.39, "Y": 0.03, "Ga": 0.11}, "threshold_shift_V": 0.567, "largest_force_left_eV_per_angstrom": 0.067, "dopants": {"Ga": {"effective_coordination_number": 4.11, "oxygen_bond_angstrom": 1.889, "share_of_its_oxygens_on_Si": 0.22, "share_of_its_oxygens_on_Hf": 0.67}, "Y": {"effective_coordination_number": 5.11, "oxygen_bond_angstrom": 2.257, "share_of_its_oxygens_on_Si": 0.36, "share_of_its_oxygens_on_Hf": 0.56}}, "Si_O_Si_bridges": 44, "oxygens_on_one_Si": 8, "O_O_bonds": 0}, "structure_from_the_learned_potentials": {"cell_angstrom": [10.5, 10.5, 29.0], "elements": "O O O Si O O Si Si O O O O O O Si O O Si Si O O O Si O O Si Si Si Si O O O Si Si O O O O O O O O O Si O Si O O O O O O Si Si Si O Si O Si O Si O O Si O Si Si O O O O O O O Hf O O O Hf O O O Hf O O O O Hf Hf Hf O Hf Hf Hf O Hf Hf O Hf O Hf Hf O O O Hf Hf O O O O O Hf O O O Hf O O O Hf Hf O Hf O Hf Hf O O O O O O O O O Hf O O O O O O O O Y Ga O O O O O O O Y O O Y Y O Ga Y O Y", "tags": "00101011101100111000011000001111010101111000110011001100011111110000110021212221121112122211212111211121221221111212221222212111111222112222121211111111111111111111", "positions_angstrom": [[1.993, 1.491, 8.774], [4.124, 2.274, 7.377], [1.836, 10.189, 11.567], [9.264, 4.665, 5.853], [8.055, 0.951, 10.138], [5.684, 2.677, 5.346], [4.966, 9.03, 9.109], [4.006, 4.407, 10.846], [6.347, 1.269, 12.228], [8.797, 4.752, 7.407], [7.632, 8.006, 11.983], [0.944, 5.803, 9.688], [2.145, 7.383, 7.837], [10.11, 0.345, 8.529], [5.921, 6.138, 9.23], [10.372, 8.671, 12.278], [3.608, 3.495, 9.579], [0.971, 0.713, 7.766], [4.201, 2.12, 5.771], [4.209, 0.537, 5.409], [8.827, 8.846, 5.862], [9.925, 3.199, 18.295], [8.695, 10.378, 9.096], [0.707, 1.694, 6.484], [6.186, 9.282, 5.842], [2.077, 8.446, 6.604], [9.853, 7.606, 6.172], [4.667, 9.713, 6.23], [4.914, 2.138, 12.53], [7.332, 6.795, 9.691], [8.349, 5.163, 11.913], [6.467, 4.782, 8.513], [0.854, 7.152, 8.802], [9.058, 3.909, 11.283], [7.365, 2.613, 7.476], [5.127, 7.468, 8.575], [4.688, 10.034, 7.818], [3.837, 9.487, 10.174], [0.453, 6.084, 12.423], [0.948, 8.318, 9.929], [4.605, 2.179, 14.098], [10.065, 7.369, 7.798], [2.804, 2.816, 5.198], [7.881, 3.848, 8.394], [3.854, 1.386, 11.543], [7.909, 1.309, 11.701], [1.689, 9.894, 7.209], [1.978, 3.761, 7.475], [0.172, 3.86, 11.167], [8.86, 8.984, 9.888], [3.549, 8.567, 5.929], [7.71, 10.076, 7.865], [3.448, 10.321, 11.53], [1.076, 5.216, 11.245], [2.926, 2.761, 8.344], [8.186, 3.61, 5.179], [1.425, 3.113, 6.09], [6.288, 9.213, 10.088], [9.758, 9.766, 13.315], [8.551, 0.096, 12.571], [7.551, 8.203, 10.406], [8.63, 2.622, 12.178], [4.982, 3.63, 11.898], [1.299, 8.65, 11.463], [9.304, 6.249, 5.436], [7.235, 2.443, 5.854], [7.643, 9.903, 6.255], [7.726, 0.898, 5.563], [8.514, 3.542, 9.789], [2.628, 4.83, 11.564], [0.268, 4.088, 5.519], [0.856, 7.983, 5.621], [8.266, 4.847, 23.768], [6.977, 3.892, 18.465], [1.721, 3.094, 23.392], [5.173, 4.708, 16.183], [8.263, 1.348, 23.764], [0.25, 10.095, 22.007], [9.636, 8.344, 22.293], [1.726, 1.502, 19.431], [4.115, 8.314, 20.189], [0.248, 3.096, 22.005], [5.168, 8.063, 18.495], [8.905, 8.817, 14.296], [4.191, 4.803, 20.104], [2.973, 10.102, 21.809], [1.38, 10.04, 18.019], [1.722, 10.095, 23.394], [1.722, 6.594, 23.388], [6.973, 6.595, 23.396], [0.125, 1.276, 16.382], [3.091, 2.939, 19.722], [4.388, 8.347, 22.29], [0.092, 8.361, 18.396], [3.016, 8.347, 23.76], [7.991, 10.307, 19.754], [8.103, 6.719, 19.629], [9.367, 8.32, 20.181], [6.969, 3.094, 23.393], [7.061, 1.447, 19.485], [5.269, 4.711, 18.204], [8.308, 3.087, 19.635], [0.573, 1.346, 23.82], [3.654, 6.572, 18.033], [3.016, 4.844, 23.759], [9.636, 1.345, 22.293], [0.072, 1.19, 18.295], [5.825, 8.349, 23.821], [5.498, 3.094, 22.002], [1.654, 8.315, 19.787], [3.92, 3.17, 17.913], [1.699, 4.502, 19.574], [2.874, 10.12, 19.576], [2.975, 6.597, 21.804], [9.218, 10.062, 18.126], [5.501, 6.597, 22.006], [4.383, 1.344, 22.293], [0.575, 4.848, 23.818], [2.442, 7.742, 12.129], [8.224, 10.095, 21.809], [6.971, 10.095, 23.393], [9.634, 4.846, 22.293], [8.266, 8.345, 23.766], [5.659, 6.377, 15.116], [0.575, 8.342, 23.819], [2.523, 6.436, 19.72], [1.282, 10.305, 15.758], [2.846, 1.102, 15.908], [5.697, 7.785, 16.52], [9.51, 1.315, 20.156], [2.892, 8.839, 15.185], [8.223, 6.595, 21.81], [0.25, 6.594, 21.999], [5.824, 4.845, 23.817], [4.116, 1.23, 20.208], [0.926, 6.444, 18.25], [4.387, 4.845, 22.288], [5.822, 1.344, 23.819], [2.969, 3.091, 21.805], [3.015, 1.347, 23.768], [7.639, 6.566, 14.977], [8.22, 3.099, 21.809], [4.157, 9.782, 17.994], [5.502, 10.096, 22.0], [8.88, 7.198, 17.876], [4.506, 10.217, 15.806], [0.673, 4.546, 18.005], [9.056, 4.988, 20.129], [4.213, 9.754, 12.871], [0.433, 8.384, 16.329], [6.902, 8.768, 19.141], [0.427, 0.077, 13.993], [4.862, 5.693, 10.37], [6.216, 6.347, 19.039], [6.465, 9.474, 13.145], [1.648, 4.551, 16.432], [3.523, 6.258, 14.68], [9.032, 6.732, 13.122], [2.115, 6.79, 16.208], [6.56, 9.966, 15.233], [3.522, 7.892, 13.566], [3.387, 3.256, 15.713], [5.369, 7.601, 13.562], [7.994, 8.46, 16.203]]}, "structure_after_r2SCAN": {"cell_angstrom": [10.5, 10.5, 29.0], "elements": "O O O Si O O Si Si O O O O O O Si O O Si Si O O O Si O O Si Si Si Si O O O Si Si O O O O O O O O O Si O Si O O O O O O Si Si Si O Si O Si O Si O O Si O Si Si O O O O O O O Hf O O O Hf O O O Hf O O O O Hf Hf Hf O Hf Hf Hf O Hf Hf O Hf O Hf Hf O O O Hf Hf O O O O O Hf O O O Hf O O O Hf Hf O Hf O Hf Hf O O O O O O O O O Hf O O O O O O O O Y Ga O O O O O O O Y O O Y Y O Ga Y O Y", "tags": "00101011101100111000011000001111010101111000110011001100011111110000110021212221121112122211212111211121221221111212221222212111111222112222121211111111111111111111", "positions_angstrom": [[1.993, 1.491, 8.774], [4.124, 2.274, 7.377], [1.79, 10.167, 11.57], [9.264, 4.665, 5.853], [8.026, 0.908, 10.15], [5.684, 2.677, 5.346], [4.939, 9.005, 9.096], [4.017, 4.414, 10.832], [6.328, 1.241, 12.244], [8.797, 4.752, 7.407], [7.573, 7.902, 11.942], [0.91, 5.874, 9.8], [2.145, 7.383, 7.837], [10.11, 0.345, 8.529], [5.92, 6.13, 9.212], [10.288, 8.558, 12.189], [3.601, 3.52, 9.566], [0.971, 0.713, 7.766], [4.201, 2.12, 5.771], [4.209, 0.537, 5.409], [8.827, 8.846, 5.862], [9.68, 2.856, 18.199], [8.695, 10.371, 9.093], [0.707, 1.694, 6.484], [6.186, 9.282, 5.842], [2.077, 8.446, 6.604], [9.853, 7.606, 6.172], [4.667, 9.713, 6.23], [4.882, 2.092, 12.462], [7.345, 6.797, 9.601], [8.364, 5.076, 11.768], [6.464, 4.748, 8.547], [0.854, 7.152, 8.802], [9.118, 3.807, 11.216], [7.365, 2.613, 7.476], [5.111, 7.447, 8.552], [4.688, 10.034, 7.818], [3.789, 9.426, 10.153], [0.438, 5.91, 12.61], [0.917, 8.397, 9.842], [4.483, 2.145, 14.003], [10.065, 7.369, 7.798], [2.804, 2.816, 5.198], [7.881, 3.848, 8.394], [3.859, 1.312, 11.465], [7.888, 1.248, 11.715], [1.689, 9.894, 7.209], [1.978, 3.761, 7.475], [0.234, 3.811, 11.151], [8.839, 8.976, 9.887], [3.549, 8.567, 5.929], [7.71, 10.076, 7.865], [3.406, 10.261, 11.507], [1.086, 5.198, 11.325], [2.926, 2.761, 8.344], [8.186, 3.61, 5.179], [1.425, 3.113, 6.09], [6.251, 9.174, 10.1], [9.651, 9.596, 13.271], [8.468, -0.0, 12.584], [7.535, 8.177, 10.371], [8.68, 2.542, 12.147], [4.998, 3.585, 11.838], [1.225, 8.65, 11.391], [9.304, 6.249, 5.436], [7.235, 2.443, 5.854], [7.643, 9.903, 6.255], [7.726, 0.898, 5.563], [8.608, 3.44, 9.717], [2.657, 4.841, 11.58], [0.268, 4.088, 5.519], [0.856, 7.983, 5.621], [7.975, 4.495, 23.682], [6.74, 3.582, 18.397], [1.431, 2.742, 23.306], [4.963, 4.483, 16.124], [7.973, 0.996, 23.678], [-0.04, 9.744, 21.921], [9.346, 7.993, 22.208], [1.49, 1.172, 19.327], [3.864, 7.967, 20.107], [-0.042, 2.745, 21.919], [4.929, 7.714, 18.424], [8.8, 8.642, 14.248], [3.922, 4.469, 20.027], [2.683, 9.75, 21.723], [1.15, 9.694, 17.956], [1.432, 9.744, 23.309], [1.432, 6.242, 23.302], [6.683, 6.243, 23.31], [0.044, 1.002, 16.323], [2.854, 2.595, 19.632], [4.098, 7.995, 22.205], [-0.124, 7.996, 18.296], [2.726, 7.995, 23.675], [7.769, 9.954, 19.65], [7.865, 6.371, 19.529], [9.121, 7.975, 20.089], [6.679, 2.743, 23.307], [6.845, 1.087, 19.341], [5.027, 4.396, 18.122], [8.069, 2.745, 19.532], [0.283, 0.994, 23.735], [3.429, 6.229, 17.944], [2.726, 4.493, 23.673], [9.346, 0.994, 22.207], [-0.159, 0.847, 18.206], [5.535, 7.997, 23.735], [5.208, 2.742, 21.917], [1.409, 7.948, 19.694], [3.719, 2.838, 17.841], [1.448, 4.134, 19.458], [2.636, 9.768, 19.489], [2.684, 6.245, 21.719], [8.99, 9.708, 18.002], [5.21, 6.245, 21.92], [4.093, 0.993, 22.207], [0.285, 4.496, 23.732], [2.329, 7.66, 12.006], [7.934, 9.744, 21.724], [6.681, 9.744, 23.307], [9.344, 4.494, 22.208], [7.976, 7.994, 23.68], [5.484, 6.127, 15.012], [0.285, 7.991, 23.733], [2.277, 6.07, 19.62], [1.171, 9.986, 15.711], [2.765, 0.749, 15.817], [5.494, 7.531, 16.437], [9.266, 0.965, 20.073], [2.717, 8.53, 15.104], [7.932, 6.244, 21.724], [-0.04, 6.243, 21.913], [5.534, 4.493, 23.732], [3.859, 0.878, 20.127], [0.697, 6.084, 18.14], [4.097, 4.493, 22.203], [5.532, 0.993, 23.733], [2.679, 2.739, 21.72], [2.725, 0.995, 23.683], [7.463, 6.359, 14.871], [7.93, 2.747, 21.723], [3.916, 9.43, 17.929], [5.212, 9.745, 21.914], [8.647, 6.853, 17.785], [4.385, 9.824, 15.767], [0.441, 4.188, 17.876], [8.812, 4.64, 20.056], [4.13, 9.662, 12.853], [0.278, 8.044, 16.242], [6.666, 8.43, 19.043], [0.35, -0.15, 13.962], [4.884, 5.706, 10.386], [5.967, 6.015, 18.992], [6.36, 9.339, 13.075], [1.463, 4.213, 16.334], [3.386, 6.016, 14.542], [8.943, 6.572, 13.095], [1.911, 6.427, 16.058], [6.438, 9.738, 15.182], [3.375, 7.674, 13.468], [3.212, 2.914, 15.642], [5.226, 7.465, 13.533], [7.809, 8.219, 16.126]]}, "run_times": ["melt and quench of 2 cells with the learned potential PET-MAD, 64 runs (164 atoms): 2,831 to 5,038 s each on 4 vCPUs (AMD EPYC, Intel Xeon).", "r²SCAN relaxation, 128 runs (164 atoms): 103 to 878 s each on 16 vCPUs (AMD EPYC, Intel Xeon).", "HSE06 single point, 4 runs (164 atoms): 434 to 702 s each on 16 vCPUs (AMD EPYC, Intel Xeon)."]}